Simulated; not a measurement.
{"formula": "Mg8AgZn2", "space_group": "Immm", "property": "Bader charges", "method": {"name": "r²SCAN, with Bader's analysis of the density", "program": "our DFT code", "known_error": "In our tests on over 100 crystals, our DFT code's and VASP's mean charges of an element differed by 0.01 e in the median, and by about 0.3 e at most, in perchlorates, where our DFT code's match a calculation with all the electrons."}, "notes": ["Sites are numbered by element in the order of the structure's list, and are given only where an element's atoms differ by 0.05 e or more.", "A Bader charge is not an oxidation state: in a salt it's usually smaller, and in an alloy it also counts how the atoms share the space.", "Our own script averages the atoms' charges, and gives any maximum of the density on a bond between two like atoms of a non-metal or metalloid to those atoms.", "Electrons between the atoms, as in an electride, count as an atom's unless the density has a maximum there."], "values": {"mean_charges_e": {"Mg": 1.36, "Ag": -4.09, "Zn": -3.39}, "charges_of_unlike_sites_e": {"Mg1": 1.29, "Mg2": 1.33, "Mg3": 1.4}, "mean_basin_volumes_Å3": {"Mg": 8.5, "Ag": 55.5, "Zn": 47.4}}, "structure": {"cell": {"a": 4.55, "b": 7.172, "c": 13.397}, "sites": [["Mg", "4g", 0, 0.2929, 0], ["Mg", "4i", 0, 0, 0.1567], ["Mg", "8l", 0, 0.2231, 0.3442], ["Ag", "2b", 0, 0.5, 0.5], ["Zn", "4j", 0.5, 0, 0.3142]], "relaxed_in": "r²SCAN", "starting_structure": "a calculated one from the Alexandria database"}, "ground_state": {"method": "r²SCAN", "program": "our DFT code", "energy_above_hull_meV_per_atom": 35, "magnetic_order": "none"}, "run_times": {"this_property": ["Our DFT code, r²SCAN single point with Bader charges (11 atoms, 432 k-points): 71 s on 4 vCPUs (Intel Xeon)."]}}